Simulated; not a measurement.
{"formula": "Ca(BH4)2", "space_group": "Fddd", "property": "Bader charges", "method": {"name": "r²SCAN, with Bader's analysis of the density", "program": "our DFT code", "known_error": "In our tests on over 100 crystals, our DFT code's and VASP's mean charges of an element differed by 0.01 e in the median, and by about 0.3 e at most, in perchlorates, where our DFT code's match a calculation with all the electrons."}, "notes": ["A Bader charge is not an oxidation state: in a salt it's usually smaller, and in an alloy it also counts how the atoms share the space.", "Our own script averages the atoms' charges, and gives any maximum of the density on a bond between two like atoms of a non-metal or metalloid to those atoms.", "The remaining notes are on the crystal's structure and ground state.", "The gap in r²SCAN is typically 20 to 30% too narrow, by our tests."], "values": {"mean_charges_e": {"Ca": 1.61, "B": 1.8, "H": -0.65}, "mean_basin_volumes_Å3": {"Ca": 12.9, "B": 3.7, "H": 10.1}}, "structure": {"origin_choice": 2, "cell": {"a": 7.356, "b": 8.741, "c": 12.969}, "sites": [["Ca", "8a", 0.125, 0.125, 0.125], ["B", "16g", 0.125, 0.125, 0.3487], ["H", "32h", 0.0118, 0.3779, 0.5449], ["H", "32h", 0.1109, 0.0125, 0.4031]], "relaxed_in": "r²SCAN", "starting_structure": "a calculated one from the Materials Project"}, "ground_state": {"method": "r²SCAN", "program": "our DFT code", "energy_above_hull_meV_per_atom": 0, "magnetic_order": "none"}, "notes_on_the_results": {"notes": ["The basins leave out 3% of the cell, where the density is under 0.001 electrons per bohr³."]}, "run_times": {"this_property": ["Our DFT code, r²SCAN single point with Bader charges (22 atoms, 189 k-points): 25 s on 4 vCPUs (AMD EPYC)."]}}